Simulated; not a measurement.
{"formula": "YMo6Se8", "space_group": "R-3", "property": "optical response and colour of a metal", "method": {"name": "r²SCAN", "program": "dft", "known_error": "In our tests on 21 metals, its reflectance near 633 nm missed the measured one by 4 percentage points in the median, but by 19 to 28 in copper, TiN and AuAl₂, and in an earlier test by 38 in VN."}, "notes": ["The spectrum is that of independent particles, without local fields or spin–orbit coupling. The free electrons' damping isn't calculated, but taken as 0.1 eV. The transitions between bands are smeared by 0.1 eV, and their lifetimes, which would smooth peaks and dips, are left out.", "A reflectance is a flat surface's at normal incidence, and the colour is that of its mirror reflection in daylight. They and ε are means over polarisations. The film is free-standing and has that mean ε, and the sunlight is AM1.5G. The sphere is far smaller than the wavelength, and a value for a range is a mean over photon energy.", "The lowest plasmon is taken as the first energy at which ε₁ rises through zero with an ε₂ under 2, or under 5 if that zero is sharp. The strongest peak of energy loss can lie far higher. Over 8 eV ε₁ often grazes zero, so the plasmon can be many eV wide, and another zero could have counted. Its energy hasn't been tested against measurement."], "values": {"unscreened_plasma_energy_of_free_electrons_eV": 1.25, "least_unscreened_plasma_energy_over_polarisations_eV": 0.82, "polarisation_of_plasmon_and_onset": "along c", "lowest_plasmon_eV": 21.32, "interband_onset_eV": null, "reflectance_percent": {"450 nm": 43, "550 nm": 44, "633 nm": 44, "650 nm": 44}, "permittivity_at_633_nm": {"ε1": 20, "ε2": 11}, "interband_ε2": {"0.5 eV": 8.2, "0.75 eV": 3.9, "1 eV": 2.3, "1.25 eV": 3.2, "1.5 eV": 5.2, "2 eV": 12, "3 eV": 13, "5 eV": 13}, "colour_CIELAB": {"L*": 72, "a*": 0, "b*": 1, "C*": 1}, "sunlight_absorbed_by_an_opaque_piece_percent": 60, "daylight_through_a_10_nm_film_percent": 28, "width_of_hyperbolic_range_eV": 0.0, "absorption_of_a_small_sphere_in_water_um2_per_um3": {"400 to 700 nm": 6.9, "700 to 1350 nm": 1.4}, "mean_interband_ε2_from_800_to_2500_nm": 3.8}, "structure": {"cell": {"a": 9.517, "c": 11.817}, "sites": [["Y", "3a", 0, 0, 0], ["Mo", "18f", 0.0172, 0.1692, 0.4063], ["Se", "6c", 0, 0, 0.2369], ["Se", "18f", 0.005, 0.6267, 0.7486]], "relaxed_in": "r²SCAN", "starting_structure": "a calculated one from the Materials Project"}, "ground_state": {"method": "r²SCAN", "program": "dft", "energy_above_hull_meV_per_atom": 13, "magnetic_order": "none"}, "notes_on_the_results": {"notes": ["The free electrons' plasma energy is 1.25 eV (0.8 across c and 1.8 along c). The plasmon is given for light polarised along c, where the crystal conducts best. That polarisation's ε₁ first rises through zero at 0.45 eV, but with an ε₂ of 8.7 that is too damped to count as a plasmon. The lowest zero that is sharp, or has little loss, is the plasmon at 21.32 eV.", "Up to 8 eV, the mean ε₂ of the transitions between bands has a local peak of 19 at 3.9 eV. For light polarised along c, the ε₂ of the transitions between bands is already over 1 at 0.3 eV, the lowest energy that is looked at, so no onset is given. A clear window, in which it stays under 1 just above the plasmon, is looked for only where the plasmon lies under 5 eV.", "At 633 nm, depending on the polarisation, it reflects 46% across c and 42% along c, a contrast of 4 points.", "The absorption of a small sphere of it in water has no strong, clear peak between 0.5 and 5 eV, but rises to 41 μm² per μm³ by 5 eV. The sphere's plasmon needs ε₁ near −3.5 and a small ε₂.", "From 4.15 eV to 4.74 eV, ε₁ is negative for one polarisation and positive for another, and that is the widest of several such stretches. But to count as hyperbolic it has to be larger in size than ε₂ in both, and no such range is 0.05 eV wide. Within that stretch it comes nearest at 4.46 eV, where ε is 2.2 + 16i across c and −2.3 + 16i along c.", "The remaining notes are on the crystal's structure and ground state.", "The ground state's Fermi level lies about 0.2 eV below a gap of about 0.9 eV, with 1 hole between them for every 15 atoms."]}, "run_times": {"this_property": ["r²SCAN single point with independent-particle optics (15 atoms, 250 k-points, 124 empty bands): 63 min on 16 vCPUs (AMD EPYC)."]}}